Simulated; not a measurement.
{"property": "core-level binding energies and their shifts (XPS)", "surface": "α-cristobalite SiO₂(101) with 4.9 single silanols per nm²", "species": "What this step leaves on the surface.", "step": "Next cycle's ligand exchange, on α-cristobalite SiO₂(101) with 4.9 single silanols per nm²: first LaCp₃ binds at O–H and loses Cp as CpH; then H₂O replaces the grafted group's Cp with OH, releasing CpH (twice); and in this step Hf(NMe₂)₄ binds at the grafted group's O–H and loses NMe₂ as HNMe₂", "equation": "La–O–H* + Hf(NMe₂)₄ → La–O–Hf(NMe₂)₃* + HNMe₂", "notation": "A star marks what is bound to the surface. The atoms before a grafted atom count the surface's hydrogens that its ligands have taken, and it may be bonded to more. Cp is cyclopentadienyl and NMe₂ is dimethylamido.", "molecules": ["LaCp₃, tris(cyclopentadienyl)lanthanum", "H₂O, water", "Hf(NMe₂)₄, tetrakis(dimethylamido)hafnium (TDMAH)", "HNMe₂, dimethylamine"], "structure_from": "r²SCAN+rVV10 in our DFT code relaxed it, after a search with a learned potential. Nothing here shows that the step occurs, and the product may have lower forms.", "series": ["Core levels after a step on α-cristobalite SiO₂(101) with 4.9 single silanols per nm²: first LaCp₃ binds at O–H and loses Cp as CpH; then H₂O replaces the grafted group's Cp with OH, releasing CpH (twice); and in this step M(NMe₂)₄ binds at the grafted group's O–H and loses NMe₂ as HNMe₂, changing the central atom M", "Core levels after a step on α-cristobalite SiO₂(101) with 4.9 single silanols per nm²: first LaCp₃ binds at O–H and loses Cp as CpH; then H₂O replaces the grafted group's Cp with OH, releasing CpH (twice); and in this step HfL₄ binds at the grafted group's O–H and loses L as HL, changing the ligand L", "Core levels after a step on α-cristobalite SiO₂(101) with 4.9 single silanols per nm², at a grafted M–OH: Hf(NMe₂)₄ binds at O–H and loses NMe₂ as HNMe₂, changing the hydroxide or amide that is grafted beneath"], "slab": "The slab was cut from the bulk crystal, with two sheets of tetrahedra. Its lowest layers are held at the bulk's places, and their cut bonds are capped with H. Its top was annealed with the learned potential PET-MAD-S 1.6, and r²SCAN+rVV10 then chose among several forms. Here its cell has 66 O, 32 Si, 34 H, La, Hf, 6 C and 3 N in all, on 1.63 nm², which makes 0.61 of the added species per nm².", "definition": "A binding energy is the energy that takes one electron out of that atom's core shell, with the other electrons relaxed and the nuclei held, as in the main line of an X-ray photoelectron spectrum (XPS). It counts from the clean face's vacuum level, with the substrate's own lines held where they are on the clean face, as spectra are aligned in practice. A measured spectrum counts from the sample's Fermi level, and so lies several eV lower, so it's the distances between the lines here, the substrate's included, that compare with one. A shift is this line less the other, so that a positive one is a higher binding energy. Its initial-state part is the change in the depth of the shell's Kohn–Sham level without a hole, and its final-state part is the rest, which is negative where the hole is better screened. Satellites, multiplets and vibrations are left out.", "method": "Plane-wave PAW DFT in VASP 6.6.1, in r²SCAN, HSE06 and PBEsol, all on that one structure, with a cutoff of 450 eV, real-space projectors, Gaussian smearing of 0.05 eV, the Γ point, and the Coulomb kernel cut off across the vacuum. The PAW files are O, Si_GW, H, La, Hf_sv_GW, C and N_GW. Each energy is the difference of two self-consistent total energies, with and without the hole (ΔSCF). The hole is spherical and has no spin, and the rest of the core is frozen. The runs have no spin. The electron leaves the slab. Our own classical correction turns the thin slab, with a hole in every cell, into a thick solid with one hole. It treats the hole as a charge in a layered dielectric (after Komsa and Pasquarello, Phys. Rev. Lett. 110, 095505, 2013), whose permittivity is the slab's own answer to a field in r²SCAN. With a hole the bands' fillings are held, with few or no empty bands, so VASP's warnings of too few bands and of their order are expected. The energy is minimised until a step gains under 3 meV, or for at most 16 steps (twice, if those still gain over 30), in PBEsol from the ground state's orbitals, and then in each other functional from the last one's. That aims at the state which grows out of the ground state, though where the hole pulls an empty level down, electrons can drift into it. Charges are Bader's, from critic2, and count the hole's own. They're only a rough guide to a shift, since a hole makes its atom's basin swell, and the border between two atoms of one element moves easily. So a species' gain of Bader electrons overstates what the hole draws from the slab, most of all where its atom is bonded to the surface. A bond here is a distance within about 0.4 Å of the sum of two covalent radii.", "scale": "The calculation gives only differences, so each functional is made to match one measured line of each element, which no shift depends on: Hf 4f7/2 at 14.2 eV from the Fermi level in hafnium (as given by the X-Ray Data Booklet), with HSE06 made to match r²SCAN on HfCl4 gas instead; O 1s at 539.9 eV in H2O gas (as given by Ozaki et al., 2016); N 1s at 405.52 eV in NH3 gas (as given by Jana and Herbert, 2023); C 1s at 290.84 eV in CH4 gas (as given by Wang and Chong, 2025); Si 2p3/2 at 107.1 eV in SiH4 gas (our estimate from the 107.3 eV that Ozaki et al., 2016 give for Si 2p, which we take for the doublet's centre). ", "known_errors": "Our lab check was on OH, water and small molecules on oxides, half of them on TiO₂. r²SCAN missed 14 measured shifts between two lines of one element in one sample by 0.30 eV on average, or 11% of their mean size (HSE06 by 0.31 eV and PBEsol by 0.29 eV), and by 1.1 at most, and had the right sign in 14 of the 14 of 0.2 eV or more. It missed 4 distances between lines of unlike elements by 0.34 eV on average, or 0.16% (HSE06 by 0.26 eV and PBEsol by 0.53 eV), and by 0.5 at most. That met our own marks. It had no case like this one, with such a species on this sort of substrate, so these values' errors may be larger. A transition metal's own line in a compound is less sure: r²SCAN missed 6 measured shifts of Ti, Cr, Fe and Co between gases by 0.45 eV on average, or 18% (HSE06 by 0.30 eV). The scale of Hf is set in a metallic crystal, and carries over to other materials less well. On such scales r²SCAN's binding energies of gases were off from measurements by -0.1 to +0.1 eV for Sn, -1.2 to -0.3 eV for Ti, -1.1 to -0.3 eV for Cr, +0.3 to +0.4 eV for Fe and +0.2 to +0.9 eV for Co (at most 0.3%), and no other element was tested. A distance between such a line and another element's has that error too, and shifts between like compounds should be surer. On the molecules by which we chose the PAW files, r²SCAN's shifts differed on average from those of all-electron PySCF, whose whole core relaxes, by 0.04 eV for Hf (2%; 3 molecules; 0.25 eV in the final-state part alone), 0.03 eV for O (2%; 8 molecules; 0.05 eV in the final-state part alone), 0.04 eV for N (1%; 8 molecules; 0.02 eV in the final-state part alone), 0.05 eV for C (1%; 10 molecules; 0.03 eV in the final-state part alone) and 0.18 eV for Si (7%; 6 molecules; 0.11 eV in the final-state part alone). In tests on a few insulators and semiconductors, a line moved by 0.03 eV on average and 0.16 at most with the holes twice as far apart, at the same coverage (21 holes, in PBEsol); by 0.03 eV on average and 0.10 at most with a thicker slab (9 holes, in PBEsol); by 0.01 eV on average and 0.08 at most with a finer k-mesh (15 holes, in PBEsol); by 0.03 eV on average and 0.13 at most with a cutoff of 600 eV and exact projectors (9 holes, in r²SCAN). Between our thin slabs of one compound, the distance of the substrate's own lines from each other varies by up to about 0.4 eV (0.7 in SrTiO₃). No shift of a surface species from a free molecule was checked against measurements, and such a one also has the error of the face's vacuum level. The lines are for this coverage, and include the field of the species in the other cells. In three PBEsol tests outside metals, a quarter of the coverage moved a line by 0.14 to 0.37 eV, or 14 to 27% of the species' change to the vacuum level. A line also depends on its structure: bonds 0.02 Å shorter moved one molecule's Hf 4f by 0.22 eV.", "doubts_on_the_structure": ["Each line's atom is described by its bonds in the structure that was used."], "not_calculated": "La's line, which charge transfer splits in two.", "substrate": {"about": "Its own lines are of a hole on one atom near the clean slab's middle, which is only 4 Å under its outermost atoms, moved by their initial-state shifts to the mean of that element's atoms there.", "binding_energy_eV": {"Si 2p3/2": {"r²SCAN": 108.64, "HSE06": 108.69, "PBEsol": 108.4}, "O 1s": {"r²SCAN": 537.97, "HSE06": 537.95, "PBEsol": 537.94}}, "electronic_permittivity_in_the_slab's_middle_in_r²SCAN": 2.2, "change_of_the_vacuum_level_from_the_clean_face's_in_r²SCAN_eV": -0.84}, "lines": [{"line": "Hf 4f7/2", "atom": "Hf1", "which_is": "Hf in C6H21HfLaN3O2, bonded to 3 N and O, and to O of the surface", "atoms_like_it_with_itself": 1, "bond_lengths_ang": {"N": [2.01, 2.07, 2.11], "O": [2.12], "surface O": [2.17]}, "height_over_the_clean_face's_outermost_heavy_atom_ang": 2.1, "doubt": "Its energy was slow to settle, probably as electrons drifted into a level that the hole pulls down. So every functional's value may include some or all of that transfer, and a measured line may be split, or lie higher. ", "binding_energy_eV": {"r²SCAN": 21.13, "HSE06": 21.15, "PBEsol": 20.78}, "shifts": [{"from": "free Hf(NMe2)4's Hf bonded to 4 N", "eV": {"r²SCAN": 0.94, "HSE06": 0.96, "PBEsol": 0.86}, "initial-state_part_in_r²SCAN_eV": 1.45, "final-state_part_in_r²SCAN_eV": -0.51}], "in_r²SCAN": {"bader_charge_without_and_with_the_hole_e": [2.44, 2.46], "species'_gain_of_bader_electrons_with_the_hole": 0.16, "correction_for_the_hole's_images_already_included_eV": 2.31}}, {"line": "O 1s", "atom": "O2", "which_is": "O in C6H21HfLaN3O2, bonded to 2 H and La", "atoms_like_it_with_itself": 1, "bond_lengths_ang": {"H": [0.97, 0.97], "La": [2.64]}, "hydrogen_bonds": ["donated to O, 2.07 Å from the H"], "height_over_the_clean_face's_outermost_heavy_atom_ang": 1.4, "binding_energy_eV": {"r²SCAN": 539.57, "HSE06": 539.61, "PBEsol": 539.44}, "shifts": [{"from": "the substrate's own line", "eV": {"r²SCAN": 1.6, "HSE06": 1.66, "PBEsol": 1.5}, "initial-state_part_in_r²SCAN_eV": 0.77, "final-state_part_in_r²SCAN_eV": 0.83}, {"from": "free H2O's O bonded to 2 H", "eV": {"r²SCAN": -0.33, "HSE06": -0.29, "PBEsol": -0.46}, "initial-state_part_in_r²SCAN_eV": 1.35, "final-state_part_in_r²SCAN_eV": -1.68}], "in_r²SCAN": {"bader_charge_without_and_with_the_hole_e": [-1.34, -0.85], "species'_gain_of_bader_electrons_with_the_hole": 0.13, "correction_for_the_hole's_images_already_included_eV": 2.18}}, {"line": "N 1s", "atom": "N3", "which_is": "N in C6H21HfLaN3O2, bonded to 2 C and Hf", "atoms_like_it_with_itself": 3, "bond_lengths_ang": {"C": [1.44, 1.45], "Hf": [2.01]}, "height_over_the_clean_face's_outermost_heavy_atom_ang": 1.7, "binding_energy_eV": {"r²SCAN": 403.18, "HSE06": 403.24, "PBEsol": 403.33}, "shifts": [{"from": "free Hf(NMe2)4's N bonded to 2 C and Hf", "eV": {"r²SCAN": 0.22, "HSE06": 0.24, "PBEsol": 0.2}, "initial-state_part_in_r²SCAN_eV": 0.84, "final-state_part_in_r²SCAN_eV": -0.62}], "in_r²SCAN": {"bader_charge_without_and_with_the_hole_e": [-1.3, -1.2], "species'_gain_of_bader_electrons_with_the_hole": 0.1, "range_of_the_like_atoms'_initial-state_shifts_from_this_one_eV": [-0.24, 0.31], "correction_for_the_hole's_images_already_included_eV": 2.27}}, {"line": "C 1s", "atom": "C4", "which_is": "C in C6H21HfLaN3O2, bonded to 3 H and N", "atoms_like_it_with_itself": 6, "bond_lengths_ang": {"H": [1.09, 1.1, 1.1], "N": [1.46]}, "height_over_the_clean_face's_outermost_heavy_atom_ang": 2.7, "binding_energy_eV": {"r²SCAN": 291.04, "HSE06": 291.07, "PBEsol": 290.97}, "shifts": [{"from": "free Hf(NMe2)4's C bonded to 3 H and N (the mean of 8 such atoms, at 290.92 eV in r²SCAN, which lie from 290.85 to 290.98)", "eV": {"r²SCAN": 0.12, "HSE06": 0.13, "PBEsol": 0.08}, "initial-state_part_in_r²SCAN_eV": 0.72, "final-state_part_in_r²SCAN_eV": -0.6}], "in_r²SCAN": {"bader_charge_without_and_with_the_hole_e": [0.33, -0.78], "species'_gain_of_bader_electrons_with_the_hole": 0.09, "range_of_the_like_atoms'_initial-state_shifts_from_this_one_eV": [-0.2, 0.22], "correction_for_the_hole's_images_already_included_eV": 2.32}}, {"line": "O 1s", "atom": "O5", "which_is": "O in C6H21HfLaN3O2, bonded to H, Hf and La", "atoms_like_it_with_itself": 1, "bond_lengths_ang": {"H": [0.96], "Hf": [2.12], "La": [2.43]}, "height_over_the_clean_face's_outermost_heavy_atom_ang": 2.6, "binding_energy_eV": {"r²SCAN": 537.85, "HSE06": 537.89, "PBEsol": 537.82}, "shifts": [{"from": "the substrate's own line", "eV": {"r²SCAN": -0.12, "HSE06": -0.06, "PBEsol": -0.12}, "initial-state_part_in_r²SCAN_eV": 0.15, "final-state_part_in_r²SCAN_eV": -0.27}, {"from": "free H2O's O bonded to 2 H", "eV": {"r²SCAN": -2.04, "HSE06": -2.01, "PBEsol": -2.08}, "initial-state_part_in_r²SCAN_eV": 0.74, "final-state_part_in_r²SCAN_eV": -2.78}], "in_r²SCAN": {"bader_charge_without_and_with_the_hole_e": [-1.36, -0.84], "species'_gain_of_bader_electrons_with_the_hole": 0.16, "correction_for_the_hole's_images_already_included_eV": 2.3}}, {"line": "O 1s", "atom": "O6", "which_is": "surface O bonded to Si, and to Hf and La of the species", "atoms_like_it_with_itself": 1, "bond_lengths_ang": {"Si": [1.6], "species Hf": [2.17], "species La": [2.58]}, "height_over_the_clean_face's_outermost_heavy_atom_ang": 0.2, "binding_energy_eV": {"r²SCAN": 536.71, "HSE06": 536.73, "PBEsol": 536.73}, "shifts": [{"from": "the substrate's own line", "eV": {"r²SCAN": -1.26, "HSE06": -1.22, "PBEsol": -1.21}, "initial-state_part_in_r²SCAN_eV": -0.53, "final-state_part_in_r²SCAN_eV": -0.73}], "in_r²SCAN": {"bader_charge_without_and_with_the_hole_e": [-1.53, -0.88], "correction_for_the_hole's_images_already_included_eV": 2.16}}, {"line": "O 1s", "atom": "O7", "which_is": "surface O bonded to 2 Si, and to La of the species", "atoms_like_it_with_itself": 1, "bond_lengths_ang": {"Si": [1.64, 1.66], "species La": [2.76]}, "height_over_the_clean_face's_outermost_heavy_atom_ang": -1.7, "binding_energy_eV": {"r²SCAN": 538.19, "HSE06": 538.19, "PBEsol": 538.15}, "shifts": [{"from": "the substrate's own line", "eV": {"r²SCAN": 0.22, "HSE06": 0.24, "PBEsol": 0.21}, "initial-state_part_in_r²SCAN_eV": 0.51, "final-state_part_in_r²SCAN_eV": -0.29}], "in_r²SCAN": {"bader_charge_without_and_with_the_hole_e": [-1.63, -0.92], "correction_for_the_hole's_images_already_included_eV": 2.06}}, {"line": "O 1s", "atom": "O8", "which_is": "surface O bonded to Si, and to La of the species", "atoms_like_it_with_itself": 2, "bond_lengths_ang": {"Si": [1.59], "species La": [2.22]}, "height_over_the_clean_face's_outermost_heavy_atom_ang": 0.1, "binding_energy_eV": {"r²SCAN": 536.13, "HSE06": 536.13, "PBEsol": 536.21}, "shifts": [{"from": "the substrate's own line", "eV": {"r²SCAN": -1.84, "HSE06": -1.83, "PBEsol": -1.73}, "initial-state_part_in_r²SCAN_eV": -1.25, "final-state_part_in_r²SCAN_eV": -0.59}], "in_r²SCAN": {"bader_charge_without_and_with_the_hole_e": [-1.51, -0.85], "range_of_the_like_atoms'_initial-state_shifts_from_this_one_eV": [0.0, 0.16], "correction_for_the_hole's_images_already_included_eV": 2.11}}], "agreement_of_the_functionals": {"shifts_whose_sign_they_agree_on": 8, "shifts_whose_sign_they_disagree_on": 0, "other_shifts_within_0.1_eV_of_zero_in_one_or_more": 2, "their_mean_span": "0.09 eV, or 10% of the shifts' mean size"}, "clean_face's_top_atoms'_binding_energies_in_r²SCAN_eV": ["O bonded to H and Si, 0.3 Å deep: 538.52", "O bonded to 2 Si, 1.3 Å deep: 538.13", "O bonded to 2 Si, 1.9 Å deep: 538.04", "O bonded to 2 Si, 2.9 Å deep: 537.98"], "structure": {"about": "In Å, with z along the outward normal. The atoms with lines are numbered, and the rest of the species and the slab's nearest atoms follow.", "cell_ang": [[12.857, 0.0, 0.0], [-2.052, 12.692, 0.0], [0.0, 0.0, 24.0]], "atoms": ["Hf1 0.00 0.00 0.00", "O2 -5.72 1.36 -0.72", "N3 1.84 0.71 -0.39", "C4 0.09 -3.04 0.54", "O5 -1.69 1.18 0.50", "O6 -0.84 0.56 -1.91", "O7 -1.86 1.81 -3.81", "O8 -4.08 3.46 -2.06", "La -3.17 1.55 -1.39", "H -5.90 0.56 -1.23", "H -6.27 2.05 -1.14", "H -1.71 1.36 1.45", "C 1.49 0.16 2.82", "N 0.32 -0.18 2.04", "C -0.75 -0.62 2.91", "H 1.85 -0.70 3.39", "H 2.29 0.50 2.17", "H 1.28 0.96 3.55", "H -1.63 -0.94 2.34", "H -1.08 0.17 3.61", "H -0.44 -1.47 3.54", "C -1.95 -2.28 -0.50", "N -0.52 -2.02 -0.32", "H -2.51 -2.23 0.45", "H -2.11 -3.29 -0.91", "H -2.39 -1.58 -1.21", "H 1.15 -2.83 0.67", "H -0.38 -3.07 1.53", "H -0.01 -4.03 0.08", "C 1.89 2.15 -0.32", "C 3.14 0.12 -0.63", "H 0.88 2.57 -0.16", "H 2.52 2.50 0.51", "H 2.27 2.60 -1.25", "H 3.08 -0.97 -0.64", "H 3.54 0.44 -1.60", "H 3.86 0.42 0.14", "Si -4.09 4.19 -3.46", "Si -0.47 1.02 -3.41", "Si -2.98 1.84 -5.02", "H -0.14 -2.72 -1.76", "O 5.13 2.95 -2.30", "O -4.13 -0.14 -2.46", "O 3.04 -2.96 -2.08", "O -3.92 3.10 -4.68", "O 0.13 -3.44 -2.43", "O -2.89 5.27 -3.47", "H 4.96 3.88 -2.12", "O -3.79 0.44 -5.02", "O -0.21 -0.14 -4.51", "O -2.24 2.03 -6.44", "O 0.78 2.05 -3.42", "O -5.49 4.97 -3.80", "O 4.61 -1.30 -3.40", "H 2.14 -3.33 -2.03", "O 3.33 2.07 -4.14", "O 5.71 1.05 -3.95", "O -3.35 -2.02 -4.14", "Si 3.30 -2.24 -3.51", "Si 1.88 2.74 -4.39", "Si 4.88 2.43 -3.84"]}, "run_times": ["the ground state of a slab in VASP, in PBEsol and then r²SCAN and then HSE06, with its answer to a field (143 atoms): 2,616 s on 16 vCPUs (AMD EPYC).", "a core hole of a slab in VASP, in PBEsol and then r²SCAN and then HSE06, 8 runs (143 atoms): 1,117 to 2,337 s each on 16 vCPUs (AMD EPYC, Intel Xeon)."]}